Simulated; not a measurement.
{"step": "CH3C(CH3)NCCH* → CH3C(CH3)N* + CHC*", "face": "CoSi(100)", "about": "Part of a network of reactions for the thermal atomic layer deposition of CoSi on itself. The slab was cut from the crystal at rev-vdW-DF2's lattice (a = 4.419 Å), and is 7.5 Å thick, with its lowest 50% of atoms held and Co and Si outermost. In rev-vdW-DF2 it had the lowest surface energy, by only 1 to 3%, of 29 endings of 6 low-index faces that aren't polar, each in its smallest cell, at chemical potentials midway between those of the film's equilibria with its two neighbouring solids. In rev-vdW-DF2's tests of this slab with Cl, CO and an adatom, a finer k-mesh than the energies' moved an energy of adsorption by up to 0.008 eV (0.5%), a wider cell (where the site was the same) by 0.005 eV (0.3%), and more held layers by 0.01 eV (0.7%), where the percentages are of those energies' mean size. The clean slab has no moment in rev-vdW-DF2, but r²SCAN+rVV10 has a magnetic state that is 20 meV an atom lower, which isn't used.", "method": "Plane-wave PAW DFT in our DFT code. rev-vdW-DF2 made the structures and vibrations, from starts that learned potentials proposed, and r²SCAN+rVV10, optB88-vdW and RPBE are single points on those structures. optB88-vdW is close kin to rev-vdW-DF2, so their agreement shows little, and RPBE has no dispersion, so it binds large fragments too weakly. A star marks what is adsorbed. Each fragment is alone in its cell on a clean face, where a film that grows is crowded and rough. Energies are electronic, with no zero-point energy unless they say so. The slab is Co48Si48, with its lowest 48 atoms held, in a cell of 1.17 nm² by 25 Å, with a dipole correction. Its k-mesh is 2×2 shifted for structures and 3×3 for energies, which are extrapolated from a Gaussian smearing of 0.2 eV. Each energy had a search for lower electronic states. rev-vdW-DF2's also tested for a magnet, and the other methods have spin only where it found one. Wavenumbers are with the slab held still, so by the reduced mass the stretch of a bond to one of its atoms is too low, by up to about half where that atom is much the lighter. Reactants and products are each at their lowest found, and apart, from runs that aren't among those timed here. Free molecules and solids were relaxed in rev-vdW-DF2 too, in cells and meshes of their own, and each method has one cutoff for them and the slab. Atoms count as bonded within 1.22 times the sum of their covalent radii plus 0.1 Å, and hollows of different stacking aren't told apart.", "search": "The learned potential PET-MAD began 18 scans and 40 guesses with the bonds half made, and refined the lowest, which it also tried at 24 other places. Another learned potential climbed from 32 copies of the lowest tops. DFT tried 2 of the lowest paths, and a lower one may exist. Moves between sites and conformers are taken to be faster than the step. One calculator jumped between all these structures, which is the likely cause of any warning on its trajectory's energy.", "known_errors": ["Against 15 barriers of small molecules on Ru, Rh, Ir and NiAl, derived from measurements (three are those of functionals that match molecular beams, one of them RPBE), the mean absolute error was 0.41 eV (46% of the mean size) in rev-vdW-DF2, 0.50 (55%) in r²SCAN+rVV10, 0.35 (39%) in optB88-vdW and 0.16 (18%) in RPBE. On average rev-vdW-DF2 put the 7 from the gas 0.56 eV (77%) too low, the 5 splittings on the surface 0.29 eV (31%) too low and the 3 recombinations 0.28 eV (22%) too high. In rev-vdW-DF2, 29 differences between them of over 0.2 eV (0.87 on average) were 58% off, and 86% had the right sign. So rev-vdW-DF2 missed our pass mark (0.2 eV and 25%, with differences under 50% off and 85% right in sign). RPBE met it. Trends between faces are barely tested. No measured case had a halogen, a precursor or a large ligand, or was on Mo or a silicide.", "A random 162 steps were searched again on PET-MAD alone, about three times as hard and from another seed. In rev-vdW-DF2 its top was over 0.1 eV lower (about 14% of a typical barrier) in 24, and that much higher in 11. Only 10 of the lower ones were converged saddles that lead to the products, and those were at most 0.5 eV lower.", "As a test of the program alone, VASP made r²SCAN+rVV10 single points on the same structures for 1099 steps of smaller fragments without spin. Its barriers differed from our DFT code's by a mean 0.004 eV (0.6% of their mean size), and by at most 0.03."], "outcome": "The top is a saddle that was converged on DFT's forces, with a negative curvature along its mode. DFT relaxations from its two sides gave the structures before and after it. Those could stop at 0.05 eV/Å, so either may be a shelf and no true minimum.", "top_above_the_reactants_eV": {"rev-vdW-DF2": 0.71, "r²SCAN+rVV10": 0.6, "optB88-vdW": 0.77, "RPBE": 0.97, "range": "0.37 eV, 49% of their mean size (0.17 eV without RPBE)"}, "top_above_the_free_molecule_eV": {"rev-vdW-DF2": -1.93, "r²SCAN+rVV10": -2.25, "optB88-vdW": -1.81, "RPBE": -0.41, "range": "1.84 eV, 115% of their mean size (0.44 eV without RPBE)", "signs": "agree"}, "reaction_energy_eV": {"rev-vdW-DF2": -0.25, "r²SCAN+rVV10": -0.38, "optB88-vdW": -0.35, "RPBE": -0.42, "range": "0.17 eV, 49% of their mean size (0.13 eV without RPBE)", "signs": "agree"}, "rates": {"about": "By transition-state theory, at kT/h over the highest in free energy of the top and the two sides, with no tunnelling, diffusion or count of equivalent paths. Where two fragments meet, a constant is per site, and is to be multiplied by both coverages. The adsorbate's atoms vibrate harmonically on a rigid slab, with imaginary modes and those under 50 cm⁻¹ raised to that, which understates the entropy of what is loosely bound.", "°C": [200, 300, 400], "forward": {"rev-vdW-DF2_zero_point_change_to_the_top_eV": -0.09, "rev-vdW-DF2_prefactor_over_the_top_at_300_°C_per_s": "1.5e+12", "log10_rate_constant_per_s": {"rev-vdW-DF2": [5.5, 6.7, 7.6], "r²SCAN+rVV10": [6.7, 7.7, 8.4], "optB88-vdW": [4.8, 6.2, 7.1], "RPBE": [2.8, 4.5, 5.7], "range": [3.9, 3.2, 2.7], "range_without_RPBE": [1.9, 1.5, 1.3]}}, "backward": {"rev-vdW-DF2_zero_point_change_to_the_top_eV": -0.02, "rev-vdW-DF2_prefactor_over_the_top_at_300_°C_per_s": "1.0e+11", "log10_rate_constant_per_s": {"rev-vdW-DF2": [1.0, 2.7, 3.9], "r²SCAN+rVV10": [0.8, 2.6, 3.8], "optB88-vdW": [-0.7, 1.3, 2.7], "RPBE": [-3.5, -1.0, 0.7], "range": [4.5, 3.7, 3.2], "range_without_RPBE": [1.7, 1.4, 1.2]}}, "from_the_gas": {"about": "Of an ideal gas that is trapped at every collision, and then either leaves or takes this step, on 15 sites a nm².", "collisions_per_site_and_s_at_10_Pa": [9000.0, 8100.0, 7500.0], "log10_chance_per_collision": {"rev-vdW-DF2": [0.0, 0.0, 0.0], "r²SCAN+rVV10": [0.0, 0.0, 0.0], "optB88-vdW": [0.0, 0.0, 0.0], "RPBE": [-3.1, -3.8, -4.3], "range": [3.1, 3.8, 4.3], "range_without_RPBE": [0.0, 0.0, 0.0]}}}, "in_rev-vdW-DF2": {"apart": {"CH3C(CH3)NCCH*": "C to 1 Co and 1 Si (×2); N to 1 Si", "CH3C(CH3)N*": "N to 1 Co and 1 Si", "CHC*": "C to 1 Co and 1 Si; C to 1 Co"}, "along_the_path": {"before": {"eV_against_the_top_on_the_structures_mesh": -0.57, "parting_C3–N4_Å": 1.48, "bonded": "C to 1 Co and 1 Si; C to 2 Co and 1 Si; N to 1 Co and 1 Si; C to 1 Co"}, "top": {"eV_against_the_top_on_the_structures_mesh": 0.0, "parting_C3–N4_Å": 2.17, "bonded": "C to 1 Co and 1 Si; C to 2 Co and 2 Si; N to 1 Co and 1 Si; C to 1 Co"}, "after": {"eV_against_the_top_on_the_structures_mesh": -0.05, "parting_C3–N4_Å": 2.67, "bonded": "C to 1 Co and 1 Si; C to 2 Co and 1 Si; N to 1 Co and 1 Si; C to 1 Co"}}, "at_the_top": {"bonds_to_the_slab_Å": {"C1–Si(s)": [1.91], "C1–Co(s)": [2.08], "C3–Co(s)": [1.88, 1.94], "C3–Si(s)": [2.27, 2.38], "N4–Si(s)": [1.8], "N4–Co(s)": [1.98], "C5–Co(s)": [2.12]}, "own_bonds_Å": {"C1–C3": 1.4, "N4–C5": 1.36, "C5–C6": 1.51, "C5–C10": 1.51}, "bader_charge_e": -2.02, "bader_charges_e": {"C1": -0.75, "C3": -0.47, "N4": -1.37, "C5": 0.38, "C6": 0.02, "C10": 0.03}, "work_function_eV": {"clean": 4.79, "with_it": 4.25}, "d_band_centre_of_the_bonded_atoms_when_clean_eV": -1.15, "largest_move_of_a_slab_atom_Å": 0.21, "wavenumbers_cm-1": "50i 94 132 157 206 235 258 278 317 348 412 428 441 487 531 586 648 814 919 949 961 1026 1041 1176 1225 1315 1341 1358 1410 1417 1431 1445 2901 2906 2978 2982 3021 3030 3076", "structure_Å": "C1 0.00 0.00 1.46; H2 -0.32 0.04 2.51; C3 0.80 0.85 0.71; N4 2.16 2.44 1.31; C5 2.16 3.52 2.14; C6 3.44 3.95 2.83; H7 4.32 3.69 2.24; H8 3.51 3.45 3.82; H9 3.43 5.03 3.00; C10 0.90 3.75 2.95; H11 0.78 4.82 3.18; H12 0.97 3.21 3.91; H13 0.00 3.39 2.42; Si(s) 0.12 -1.35 0.11; Co(s) -0.99 1.10 0.00; Co(s) 1.67 0.30 -0.86; Si(s) 0.54 2.58 -0.74; Si(s) 3.29 1.82 0.06; Co(s) 2.12 3.98 0.08"}}, "notes": ["No barrier was sought between the gas and its adsorbed state."], "run_times": ["a search for a fragment's poses with the learned potential PET-MAD (109 atoms): 1,161 s on 16 vCPUs (Intel Xeon).", "a search for a step's saddles with the learned potential PET-MAD (109 atoms): 879 s on 16 vCPUs (AMD EPYC).", "rev-vdW-DF2 search for a saddle and its ends in our DFT code, with the learned potential PET-MAD choosing the steps (109 atoms): 533 s on 16 vCPUs (AMD EPYC).", "rev-vdW-DF2 relaxation of a slab in our DFT code (96 atoms): 26 s on 16 vCPUs (AMD EPYC).", "rev-vdW-DF2 single point on a slab in our DFT code, with a search for lower electronic states, 3 runs (96 to 109 atoms): 18 to 653 s each on 16 vCPUs (AMD EPYC, Intel Xeon).", "r²SCAN+rVV10 single point on a slab in our DFT code, with a search for lower electronic states, 2 runs (96 to 109 atoms): 173 to 378 s each on 16 vCPUs (AMD EPYC, Intel Xeon).", "optB88-vdW single point on a slab in our DFT code, with a search for lower electronic states, 2 runs (96 to 109 atoms): 42 to 58 s each on 16 vCPUs (AMD EPYC).", "RPBE single point on a slab in our DFT code, with a search for lower electronic states, 2 runs (96 to 109 atoms): 36 to 127 s each on 16 vCPUs (AMD EPYC, Intel Xeon).", "searches for saddles and their ends with a learned potential, and not DFT (109 atoms): 34 s on one shared H100.", "rev-vdW-DF2 force constants of an adsorbate by finite differences in our DFT code, 3 runs (109 atoms): 508 to 1,500 s each on 16 vCPUs (AMD EPYC, Intel Xeon)."]}